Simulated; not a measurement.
{"material": "Ce(001) on B-ended Mo₂B(001) (CuAl₂ structure)", "family": "metal films on borides", "design": {"metal": "Ce(001)", "substrate": "Mo2B(001):B"}, "method": "The DFT code. r²SCAN+rVV10 with PAW at 450 eV, with spin where the film is Fe, Co, Ni or Cr. A film of four planes (six for Ga, Sb and Bi) is strained to share a cell with the ceramic's slab, usually of up to 140 atoms. PET-MAD picks the best of 16 placings, and DFT relaxes the ceramic's upper half and the film's two nearest planes, with the rest of the film rigid. Each material's crystal and surface energy were calculated once beforehand, and aren't among a design's timed runs.", "check_against_measurements": {"summary": "The work of adhesion was compared with published wetting, mostly read at second hand (Samsonov 1973, Passerone 2006 and 2007, and others). Nearly all is of liquid drops, whose works were divided by 0.78, the median ratio of the liquids' measured tensions to the calculated surface energies. On 18 pairs, changes were 1.21 J/m² off, against 1.36 for predicting none. All 18 were calculated to wet fully, though 13 were measured at over 90°, perhaps on oxidised faces. Each value is then twice the metal's surface energy, whatever the substrate. With one disputed pair, Cu on TiB₂, the method is no better than predicting no change. The height is unchecked. Those pairs are all on TiB₂, ZrB₂ and HfB₂, so the other borides are unchecked, as are films of Sb, Bi and compounds.", "properties": {"work of adhesion": {"bar": "missed, with an error in a change of 1.21 J/m² where at most 0.45 was allowed, and 55% of signs right where 80% were needed", "least_change_taken_as_resolved": "1.3 J/m²"}}}, "no_result": "A structure did not settle.", "run_times": ["search of a film's placings with PET-MAD (144 atoms): 162 s on 16 vCPUs (AMD EPYC).", "r²SCAN+rVV10 relaxation of a slab, 14 runs (48 to 144 atoms): 4,342 to 9,493 s each on 16 vCPUs (AMD EPYC, Intel Xeon).", "r²SCAN+rVV10 relaxation of a slab (96 atoms): 119 s on 16 vCPUs (AMD EPYC)."]}